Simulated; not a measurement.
{"formula": "Ag3SbSe4", "space_group": "Pmn2_1", "property": "point defect", "of": {"defect": "Dy on Ag's site", "site": ["Ag", "2a", 0, 0.1641, 0]}, "method": {"name": "r²SCAN+rVV10 supercell at one k-point, searched from several starting structures in PBEsol, corrected for its size, and set against HSE06's band edges, with the 4f electrons of Dy held in the core, as many as Dy³⁺ has", "program": "VASP 6.6.1, with our DFT code for the band edges and the permittivity, and pydefect 0.10.1 for the correction", "known_error": "This sort of defect wasn't checked systematically, but donors' levels deeper than 0.1 eV were 0.4 eV from measured ones on average, and anion vacancies' 0.6 eV; any level at which the 4f shell of Dy gains or loses an electron is missing, and so is any charge that needs one; formation energies were 0.5 eV off for Schottky and Frenkel pairs, nearly all in halides, and a like calculation of neutral oxygen vacancies was 0.8 eV off."}, "notes": ["Charges from +2 to −2 were calculated, in a supercell of 48 atoms whose images lie 10.2 Å apart. There, at one mean-value k-point, away from Γ, VASP relaxed 20 defect structures with PBEsol, and then, with r²SCAN+rVV10, the best at each charge that the defect held. A relaxation stops, often at its first step in the second functional, once it is predicted to gain under 4 meV more in the first or 8 meV in the second, and that gain is counted. One that runs out of steps may have up to 50 meV left. The size correction (after Kumagai and Oba) uses a static permittivity of 11.6 to 12.3 by axis, from our DFT code's perturbation theory with r²SCAN. That functional gives this crystal a direct gap of only 0.37 eV, so the permittivity is a rough one, from a coarse k-mesh that avoids the points of high symmetry. Of two sites it is on the one that is lowest at a charge of +2, by 0.37 eV in PBEsol. Its other charges were started only there, and on another site its levels may differ.", "Only the nearest neighbours are listed, so longer bonds may be left out.", "The remaining notes are on the crystal's structure and ground state.", "r²SCAN+rVV10 puts Cu's and Ag's filled d levels too high, so such a compound's gap is typically 0.6 to 1.1 eV too narrow, and can close."], "caution": "Some of these results are doubtful; see the notes after them.", "values": {"stable_charges": null, "transition_levels": null, "formation_energy_with_fermi_level_at_valence_band_top_eV": null, "formation_energy_with_fermi_level_in_mid_gap_eV": null}, "structure": {"cell": {"a": 8.137, "b": 7.531, "c": 6.805}, "sites": [["Ag", "2a", 0, 0.1641, 0], ["Ag", "4b", 0.203, 0.2804, 0.3669], ["Sb", "2a", 0, 0.8039, 0.3981], ["Se", "2a", 0, 0.0964, 0.5783], ["Se", "2a", 0, 0.8192, 0.0285], ["Se", "4b", 0.2454, 0.6238, 0.5025]], "relaxed_in": "r²SCAN+rVV10", "starting_structure": "a guess, made by putting other elements into another crystal's structure, and relaxing or resizing it with learned potentials"}, "ground_state": {"method": "r²SCAN+rVV10", "program": "our DFT code", "energy_above_hull_meV_per_atom": 46, "magnetic_order": "none"}, "notes_on_the_results": {"notes": ["The band edges are HSE06's, by our DFT code, 0.9 eV apart. Aligned by the mean electrostatic potential, HSE06's valence-band top lies 0.34 eV below r²SCAN+rVV10's, and its conduction-band bottom 0.21 eV above r²SCAN+rVV10's, whose gap is 0.32 eV with the supercell's settings. These values leave out spin–orbit coupling, which hardly changes the ground state's gap. Unless it is said below, a deep level stays put while those edges move, so its depth changes by that edge's shift.", "The defect's levels aren't settled, since at a charge of −1 and −2 the whole cell rearranged. Started from the same rearrangement, the perfect supercell gains nothing that matters in PBEsol, so the rearrangement is the defect's own, and reaches too far for this cell.", "The study goes on without counting those runs of the defect, so none of the numbers below is settled. That leaves no calculated state at a charge of −1 and −2, though one there may be stable. It may lie far lower, so any formation energy below may be far too high, and any charge beyond those that were calculated is a guess. As the Fermi level rises through the gap, the defect's charge goes from +2 to 0. (+2/0) lies 0.46 eV above the valence-band top and 0.42 eV below the conduction-band bottom. It takes more than one electron at once (negative U), and there the charge +1 lies 0.10 eV higher.", "At a charge of +2, it has 5 Se at 2.79 to 2.99 Å and 1 Ag at 3.40 Å, where Ag had 4 Se at 2.61 to 2.91 Å and 2 Ag at 3.12 Å (of which 1 Ag is now 3.57 Å away), and one Ag atom has moved 1.0 Å off its site. At a charge of 0, it has 5 Se at 2.74 to 3.01 Å, where Ag had 4 Se at 2.61 to 2.91 Å and 2 Ag at 3.12 Å (of which 2 Ag are now 3.39 to 3.66 Å away), and lies 0.4 Å off the site, and 2 Se atoms have moved 1.1 Å off their sites.", "Formation energy, not settled: 1.49 eV with the Fermi level in mid-gap (0.61 eV at the valence-band top and 1.52 eV at the conduction-band bottom), under the conditions of growth that favour the defect most, with chemical potentials, counted from the elements at 0 K, of −5.51 eV for Dy and −0.16 eV for Ag, in equilibrium with solid AgSe₂ (structure by analogy), solid Ag₂Se from the Materials Project and solid Dy₈Se₁₅ (structure by analogy). These energies put the crystal 46 meV per atom above its competing phases of other formulas, so it is taken as level with them, which narrows the chemical potentials' range or fixes them.", "At a charge of +1 the defect can capture an electron from the conduction-band bottom, which frees 0.52 eV. Its luminescence isn't settled, since its levels aren't, so these numbers are only for information. The atoms then move, by 18.3 amu^½ Å in mass-weighted distance, and give 0.61 eV to phonons, which is more than that, so it gives off no light. Of that relaxation, 0.03 eV is the correction for the cell's size, mostly for the ions' polarisation beyond it. The motion and its forces are only those within the cell. By the forces that set off that motion, the phonons' mean energy is 8 meV, and so the Huang–Rhys factor is 77. The two states' parabolas cross 0.00 eV up, which is the classical barrier to capture without light. Any error in HSE06's gap passes into these energies. This capture is at the level (+1/0), 0.36 eV above the valence-band top and 0.52 eV below the conduction-band bottom. That isn't among the levels above, since the state at a charge of +1 misses being stable by 0.10 eV where it comes nearest. In that state, with one unpaired electron and 60% of the atoms' spin on two Se and one Sb, it has 5 Se at 2.79 to 3.07 Å, where Ag had 4 Se at 2.61 to 2.91 Å and 2 Ag at 3.12 Å (of which 2 Ag are now 3.43 to 3.57 Å away), and lies 0.3 Å off the site, and one Ag atom has moved 1.2 Å off its site.", "At a charge of 0, −1 and −2 at least one starting structure didn't settle, or rearranged the whole cell, and is left out. The 4f electrons of Dy are held in the core, so any band edge, level or trapping that they would bring is left out. Not every starting structure settled in the search for a distortion that traps an electron at a charge of +2, so a lower state at a charge of +1 may have been missed.", "These further numbers aren't settled. States at a charge of −1 and −2 aren't counted, since the whole cell rearranged. If they are counted, then by r²SCAN+rVV10's own states, at +2, +1, 0, −1 and −2, (0/−2) lies 0.00 eV below the conduction-band bottom, and the uncounted state at a charge of −1 misses being stable by 0.10 eV.", "The test by which the rearrangement is called the defect's own counts from a perfect supercell that had already rearranged with no defect. By PBEsol, that cell's atoms had moved by 0.26 Å in the root mean square, and it had fallen by 0.39 eV (8 meV per atom). So at the search's rough settings the crystal itself isn't stable, and the rearrangement may not be the defect's own.", "The remaining notes are on the crystal's structure and ground state.", "The crystal's relaxation moved far from the starting structure.", "The ground state's band edges weren't searched for again with spin–orbit coupling, so its gap with that may be too wide."]}, "run_times": {"this_property": ["Our DFT code, r²SCAN single point, 2 runs (16 atoms): 21 s (24 k-points) and 41 s (96 k-points) on 4 vCPUs (AMD EPYC).", "Our DFT code, r²SCAN single point with band energies (16 atoms, 54 k-points, bands at 63 k-points): 28 s on 16 vCPUs (AMD EPYC).", "Our DFT code, r²SCAN single point with band energies, 2 runs (16 atoms, 54 k-points): 34 s (bands at 9 k-points) and 35 s (bands at 7 k-points) on 4 vCPUs (AMD EPYC).", "Our DFT code, HSE06 single point with band energies (16 atoms, 36 k-points, bands at 2 k-points): 5.0 min on 16 vCPUs (AMD EPYC).", "Our DFT code, HSE06 single point (16 atoms, 36 k-points): 5.2 min on 16 vCPUs (AMD EPYC).", "Our DFT code, r²SCAN single point with band energies (16 atoms, 54 k-points, bands at 4 k-points): 24 s on 4 vCPUs (AMD EPYC).", "Our DFT code, r²SCAN DFPT permittivity and Born charges with their ground state (16 atoms, 24 k-points): 6.6 min on 16 vCPUs (AMD EPYC).", "Our DFT code, r²SCAN DFPT Γ-point phonons with their ground state (16 atoms, 24 k-points): 52 min on 16 vCPUs (AMD EPYC).", "pydefect, finite-size charge corrections, 19 runs: 2 to 4 s each on 4 vCPUs, summing to 45 s.", "Its runs, timed or not, include those on the perfect crystal, and any on an element, but not those behind its hull of competing phases."]}}